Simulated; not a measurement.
{"formula": "ZnSnAs2", "space_group": "I-42d", "property": "the band gap as a Kohn–Sham gap plus an explicit derivative discontinuity", "method": {"name": "the GLLB-SC potential, starting from the crystal as relaxed in r²SCAN+rVV10", "program": "GPAW 26.7.0", "run_in": "GLLB-SC", "in_general": "Kuisma and colleagues' potential (2010) models exact exchange, and jumps when an electron is added. It runs self-consistently on the ground state's structure, in any antiferromagnetic order, without spin–orbit coupling. Against measured gaps (Tran and Blaha's list, 2017), at measured cells, ours err by 0.35 eV without bias for 29 common s–p semiconductors. They average 0.8 eV too high for 19 wide-gap insulators, and 0.9 too low for four copper(I) compounds. GPAW gives the levels and the discontinuity, and our own scripts find the band edges. Any check in JDFTx uses pseudopotentials from an atomic solver of our own, since it can't read GPAW's files."}, "values": {"band_gap_in_GLLB-SC_in_eV": 0.27, "excess_of_the_least_direct_gap_over_the_band_gap_in_GLLB-SC_in_eV": 0}, "structure": {"cell": {"a": 5.84, "c": 11.715}, "sites": [["Zn", "4a", 0, 0, 0], ["Sn", "4b", 0, 0, 0.5], ["As", "8d", 0.2262, 0.25, 0.125]], "relaxed_in": "r²SCAN+rVV10", "starting_structure": "a measured one from the Crystallography Open Database"}, "notes_on_the_results": {"notes": ["Band gap in GLLB-SC, by GPAW, on the structure that r²SCAN+rVV10 gave: 0.27 eV, direct, at Γ.", "The Kohn–Sham levels lie 0.19 eV apart, and the derivative discontinuity raises the empty ones by 0.08 eV.", "Band gap in r²SCAN+rVV10 itself, by our DFT code in the ground state: 0.37 eV, direct, at Γ."]}, "run_times": {"this_calculation": ["GPAW, GLLB-SC ground state and band-edge search (8 atoms, 5×5×5 k-mesh): 92 s on 16 vCPUs (AMD EPYC)."]}}